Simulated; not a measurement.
{"formula": "Ni2HfAl", "space_group": "P6_3/mmc", "property": "optical response and colour of a metal", "method": {"name": "r²SCAN", "program": "dft", "known_error": "In our tests on 21 metals, its reflectance near 633 nm missed the measured one by 4 percentage points in the median, but by 19 to 28 in copper, TiN and AuAl₂, and in an earlier test by 38 in VN."}, "notes": ["The spectrum is that of independent particles, without local fields or spin–orbit coupling. The free electrons' damping isn't calculated, but taken as 0.1 eV. The transitions between bands are smeared by 0.1 eV, and their lifetimes, which would smooth peaks and dips, are left out.", "A reflectance is a flat surface's at normal incidence, and the colour is that of its mirror reflection in daylight. They and ε are means over polarisations. The film is free-standing and has that mean ε, and the sunlight is AM1.5G. The sphere is far smaller than the wavelength, and a value for a range is a mean over photon energy. The dip is the lowest clear local minimum from 390 to 750 nm, and its place is only rough.", "The lowest plasmon is taken as the first energy at which ε₁ rises through zero with an ε₂ under 2, or under 5 if that zero is sharp. The strongest peak of energy loss can lie far higher. Over 8 eV ε₁ often grazes zero, so the plasmon can be many eV wide, and another zero could have counted. Its energy hasn't been tested against measurement."], "values": {"unscreened_plasma_energy_of_free_electrons_eV": 4.5, "least_unscreened_plasma_energy_over_polarisations_eV": 3.69, "polarisation_of_plasmon_and_onset": "across c", "lowest_plasmon_eV": 16.33, "interband_onset_eV": null, "reflectance_percent": {"450 nm": 45, "550 nm": 41, "633 nm": 41, "650 nm": 42}, "permittivity_at_633_nm": {"ε1": 4.0, "ε2": 13}, "dip_in_reflectance": {"wavelength_nm": 600, "reflectance_percent": 40}, "interband_ε2": {"0.5 eV": 21, "0.75 eV": 27, "1 eV": 27, "1.25 eV": 20, "1.5 eV": 16, "2 eV": 12, "3 eV": 17, "5 eV": 8.5}, "colour_CIELAB": {"L*": 70, "a*": 1, "b*": -4, "C*": 4}, "sunlight_absorbed_by_an_opaque_piece_percent": 48, "daylight_through_a_10_nm_film_percent": 33, "width_of_hyperbolic_range_eV": 0.0, "absorption_of_a_small_sphere_in_water_um2_per_um3": {"400 to 700 nm": 14, "700 to 1350 nm": 7.6}, "mean_interband_ε2_from_800_to_2500_nm": 23}, "structure": {"cell": {"a": 4.05, "c": 7.995}, "sites": [["Ni", "4f", "1/3", "2/3", 0.5845], ["Hf", "2c", "1/3", "2/3", 0.25], ["Al", "2a", 0, 0, 0]], "relaxed_in": "r²SCAN", "starting_structure": "a calculated one from the Alexandria database"}, "ground_state": {"method": "r²SCAN", "program": "dft", "energy_above_hull_meV_per_atom": 0, "magnetic_order": "none"}, "notes_on_the_results": {"notes": ["The free electrons' plasma energy is 4.50 eV (4.9 across c and 3.7 along c). The plasmon is given for light polarised across c, where the crystal conducts best. That polarisation's ε₁ first rises through zero at 1.72 eV, but with an ε₂ of 11 that is too damped to count as a plasmon. The lowest zero that is sharp, or has little loss, is the plasmon at 16.33 eV.", "Up to 8 eV, the mean ε₂ of the transitions between bands has local peaks of 34 at 0.9 eV, 17 at 3.0 eV and 10 at 5.5 eV. For light polarised across c, the ε₂ of the transitions between bands is already over 1 at 0.3 eV, the lowest energy that is looked at, so no onset is given. A clear window, in which it stays under 1 just above the plasmon, is looked for only where the plasmon lies under 5 eV.", "At 633 nm, depending on the polarisation, it reflects 40% across c and 43% along c, a contrast of 3 points.", "The absorption of a small sphere of it in water has no strong, clear peak between 0.5 and 5 eV, but rises to 52 μm² per μm³ by 5 eV. The sphere's plasmon needs ε₁ near −3.5 and a small ε₂.", "From 0.63 eV to 1.72 eV, ε₁ is negative for one polarisation and positive for another, and that is the widest of several such stretches. But to count as hyperbolic it has to be larger in size than ε₂ in both, and no such range is 0.05 eV wide. Within that stretch it comes nearest at 1.06 eV, where ε is −20 + 27i across c and 14 + 23i along c."]}, "run_times": {"this_property": ["r²SCAN single point with independent-particle optics (8 atoms, 726 k-points, 132 bands, k·p interpolation between the k-points): 84 s on 4 vCPUs (AMD EPYC)."]}}